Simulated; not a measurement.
{"formula": "Mg3Zn11", "space_group": "Immm", "property": "Bader charges", "method": {"name": "r²SCAN, with Bader's analysis of the density", "program": "our DFT code", "known_error": "In our tests on over 100 crystals, our DFT code's and VASP's mean charges of an element differed by 0.01 e in the median, and by about 0.3 e at most, in perchlorates, where our DFT code's match a calculation with all the electrons."}, "notes": ["Sites are numbered by element in the order of the structure's list, and are given only where an element's atoms differ by 0.05 e or more.", "A Bader charge is not an oxidation state: in a salt it's usually smaller, and in an alloy it also counts how the atoms share the space.", "Our own script averages the atoms' charges, and gives any maximum of the density on a bond between two like atoms of a non-metal or metalloid to those atoms.", "Electrons between the atoms, as in an electride, count as an atom's unless the density has a maximum there."], "structure": {"cell": {"a": 4.209, "b": 9.617, "c": 11.004}, "sites": [["Mg", "2a", 0, 0, 0], ["Mg", "4i", 0, 0, 0.2771], ["Zn", "2d", 0.5, 0, 0.5], ["Zn", "4h", 0, 0.149, 0.5], ["Zn", "8l", 0, 0.2777, 0.1445], ["Zn", "8l", 0, 0.3699, 0.3698]], "relaxed_in": "r²SCAN", "starting_structure": "a calculated one from the Alexandria database"}, "values": {"mean_charges_e": {"Mg": 1.58, "Zn": -0.43}, "charges_of_unlike_sites_e": {"Zn1": -0.25, "Zn2": -0.35, "Zn3": -0.26, "Zn4": -0.69}, "mean_basin_volumes_Å3": {"Mg": 6.5, "Zn": 18.5}}, "ground_state": {"method": "r²SCAN", "program": "our DFT code", "energy_above_hull_meV_per_atom": 60, "magnetic_order": "none"}, "run_times": {"this_property": ["Our DFT code, r²SCAN single point with Bader charges (14 atoms, 375 k-points): 14 s on 16 vCPUs (AMD EPYC)."]}}